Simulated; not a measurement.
{"formula": "Sc6Sb2Te3Se", "space_group": "C2/m", "property": "band gap", "method": {"name": "HSE06, without phonons or spin–orbit coupling, but for the values that name the coupling", "program": "dft", "known_error": "In our tests HSE06 closed several narrow gaps, of up to 0.3 eV, and an optical one of 0.75 eV. A zero can also be false where the real crystal has a lower symmetry."}, "notes": ["The calculation keeps the crystal's symmetry, so it could miss a gap that needs orbitals or charges to order, or atoms to pair."], "values": {"band_gap_eV": 0.0, "band_gap_with_spin_orbit_eV": 0.0}, "structure": {"cell": {"a": 18.011, "b": 4.103, "c": 8.245, "beta": 103.62}, "sites": [["Sc", "4i", 0.1532, 0, 0.5825], ["Sc", "4i", 0.1671, 0, 0.0744], ["Sc", "4i", 0.4983, 0, 0.278], ["Sb", "4i", 0.3333, 0, 0.1688], ["Te", "2a", 0, 0, 0], ["Te", "4i", 0.3313, 0, 0.665], ["Se", "2c", 0, 0, 0.5]], "relaxed_in": "r²SCAN", "starting_structure": "a calculated one from the Alexandria database"}, "ground_state": {"method": "r²SCAN", "program": "dft", "energy_above_hull_meV_per_atom": 49, "band_gap_eV": 0.0, "band_gap_with_spin_orbit_eV": 0.0, "magnetic_order": "none"}, "notes_on_the_results": {"notes": ["When HSE06 is made self-consistent with spin–orbit coupling, there is still no gap."]}, "run_times": {"this_property": ["HSE06 single point with band energies (12 atoms, 80 k-points, bands at 11 k-points): 50 s on 16 vCPUs (AMD EPYC).", "r²SCAN+SOC single point with band energies (12 atoms, 96 k-points, with a search for the band edges over many further k-points): 35 s on 16 vCPUs (AMD EPYC).", "HSE06+SOC single point with band energies (12 atoms, 80 k-points, bands at 2 k-points): 4.3 min on 32 vCPUs (AMD EPYC).", "Together these used 2.7 vCPU-hours."]}}